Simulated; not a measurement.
{"formula": "Ba6MgGa", "space_group": "I4/mmm", "property": "orbital make-up of the electronic states", "method": {"name": "r²SCAN, with Löwdin's projections of the states", "program": "our DFT code", "known_error": "In our tests on 61 crystals, our DFT code and VASP agreed within 0.05 eV on a centre and 1 point on a share nine times in ten, but another choice of orbitals often changes a share by 10 to 60% of itself, and typically moves a centre by 0.1 eV, or by 0.3 for an early metal's d and 0.7 for a metal's p."}, "notes": ["Our DFT code projects the states on free atoms' orbitals, made orthogonal by Löwdin's method, and our own script averages over energy, so counts and shares are approximate."], "caution": "The crystal's structure or ground state is in some doubt; see the notes after the results.", "values": {"filled_shells": null, "shares_at_the_fermi_level_percent": null}, "structure": {"cell": {"a": 5.978, "c": 23.276}, "sites": [["Ba", "4e", 0, 0, 0.2492], ["Ba", "8g", 0, 0.5, 0.0882], ["Mg", "2a", 0, 0, 0], ["Ga", "2b", 0, 0, 0.5]], "relaxed_in": "r²SCAN", "starting_structure": "a calculated one from the Alexandria database"}, "ground_state": {"method": "r²SCAN", "program": "our DFT code", "energy_above_hull_meV_per_atom": 25, "magnetic_order": "antiferromagnetic"}, "notes_on_the_results": {"notes": ["A run for this analysis departs from the ground state's: the energy differs by over 25 meV per atom and a moment differs by 0.33 μB. So one of the two isn't converged, or they are in different states. For that reason its figures, which follow, don't count as the crystal's values. Filled states per atom, of the shells that this analysis covers, with their centre, and in brackets their mean energies around the 10% and the 90% mark: Ba 5p, 6.0 electrons at −14.57 eV (−14.96 to −14.26); Ga 4s, 1.8 electrons at −5.53 eV (−5.70 to −3.89); Ga 4p, 3.3 electrons at −0.86 eV (−2.95 to −0.24). Energies are from the Fermi level, and states are counted down to −17 eV. A shell may have gaps between its marks, and a little weight in a distant band can pull either one far out.", "A run for this analysis departs from the ground state's: the energy differs by over 25 meV per atom and a moment differs by 0.33 μB. So one of the two isn't converged, or they are in different states. For that reason its figures, which follow, don't count as the crystal's values. States at the Fermi level, per eV and per atom of each element: Ba 5d 0.595, Ga 4s 0.027 and Ga 4p 0.417. So the states there are 74% Ba 5d, 1% Ga 4s, 9% Ga 4p and 16% in other orbitals. The d shell of Ba is wide enough to take in part of its neighbours' states, so its share can be too high. All the states, of both spins, per eV and atom: 0.601 at the Fermi level. Below it they average 1.061 over 0.3 eV and 0.975 over 1.5 eV, and above it 1.190 and 1.468. Averaged over about 0.1 eV, the curve that gives those means has 1.184 at its own Fermi level, so the figures at the Fermi level depend much on how the states are smeared and sampled. Within 1.5 eV of the Fermi level, and averaged over about 0.1 eV, that density is highest (2.08) at +1.35 eV. It is lowest (0.55) at −1.20 eV.", "The remaining notes are on the crystal's structure and ground state.", "DFT often gives a metal weak moments that the real one lacks, so this one's may not be real."]}, "run_times": {"this_property": ["Our DFT code, r²SCAN single point with density of states, 8 runs (16 atoms, 363-point k-mesh for the density of states, spin-polarised): from 3.8 min (108 k-points) to 6.4 min (243 k-points) on 16 vCPUs (AMD EPYC), summing to 40 min.", "Of these, the runs added for the analysis of the shells (methods run: r²SCAN) used 5.0 vCPU-hours.", "Of these, the runs added for the analysis of the Fermi level (methods run: r²SCAN) used 5.7 vCPU-hours.", "A calculation may also rest on runs that weren't added for it."]}}